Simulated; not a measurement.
{"formula": "MnTi2SbO8", "space_group": "Cmmm", "property": "lattice thermal conductivity", "of": {"temperature_K": 300}, "method": {"name": "the phonons' Boltzmann equation with three-phonon, four-phonon and isotope scattering but none by spins, and wave-like tunnelling between branches, on forces from r²SCAN+U", "program": "The DFT code, phono3py 4.13 and FourPhonon 1.3, with our own scripts for the force constants", "known_error": "In our test of r²SCAN near 300 K on 44 crystals that are bonded in three dimensions, it lay typically 13% above single crystals' measured values and 50% above polycrystals', and one in ten was off by a factor of 2. None of those was a metal or a magnet, or held hydrogen."}, "notes": ["The conductivity is a mean over directions, for the perfect lattice as it is at 0 K, whether or not that survives to this temperature.", "The force constants were fitted to the forces in 58 randomly displaced supercells, with Born charges found by perturbation theory with PBEsol+U, on the crystal as relaxed in that, with a U of 3.9 eV on Mn.", "The strongest bonds set the cubic forces' share, which says little of a loosely held atom.", "The carriers' medians are weighted by the heat that each mode carries, and that of the free path needn't be the product of the other two. These medians follow whichever modes still carry the heat, so more scattering can raise them.", "Branches are counted from the lowest at each wavevector.", "The phonons' mesh has 686 wavevectors, and a listed mode's share of the heat is that of all its equivalent wavevectors together. The modes nearest Γ also stand for the longer waves that the mesh misses, so their shares, and those of the lowest frequencies, depend on the mesh.", "Tunnelling between branches is in the conductivity, and is left out of the shares of the heat and of the medians.", "The crystal is taken as perfectly ordered, and any mixing of its elements on one kind of site, as in a solid solution, would usually lower the conductivity, and greatly if their masses differ widely.", "An element's sites are numbered in the order in which the structure lists them.", "The heat capacity and the diffusivity too are the vibrations' alone.", "Wavevectors q are in the reciprocal axes of the conventional cell.", "The values leave out spin–orbit coupling.", "The remaining notes are on the crystal's structure and ground state.", "In our tests on oxides, the gap in r²SCAN with a U missed measured ones by 0.5 eV on average, and was about as often too wide as too narrow.", "r²SCAN+U can choose the wrong magnetic order, or give one to a crystal that really has none."], "values": {"conductivity_W_per_m_K": 10, "conductivity_by_axis_W_per_m_K": {"a": 10, "b": 9.1, "c": 12}, "isotopically_pure_conductivity_W_per_m_K": 10, "conductivity_in_100_nm_grains_W_per_m_K": 7.7, "conductivity_by_axis_within_one_100_nm_grain_W_per_m_K": {"a": 7.7, "b": 6.2, "c": 9.4}, "frequency_below_which_heat_is_carried_in_100_nm_grains_cm-1": {"50%": 135, "90%": 305}, "percent_of_heat_by_the_lowest_three_branches_in_100_nm_grains": 51, "lattice_thermal_diffusivity_mm2_per_s": 3.7, "isochoric_heat_capacity_MJ_per_m3_K": 2.81, "heat_carriers": {"median_free_path_nm": 18, "median_speed_km_per_s": 3.8, "median_lifetime_ps": 4.1, "percent_of_heat_capacity_that_carries_half_the_heat": 1.9}, "frequency_below_which_heat_is_carried_cm-1": {"50%": 110, "90%": 272}, "percent_of_heat_by_frequency_cm-1": {"0 to 50": 15, "50 to 100": 32, "100 to 150": 20, "150 to 200": 13, "200 to 250": 8, "250 to 300": 4, "300 to 350": 2, "350 to 400": 2, "over 400": 4}, "percent_of_heat_by_branch": {"1": 29, "2": 19, "3": 14, "4": 8, "5": 5, "6": 5, "7 to 36": 21}, "modes_that_carry_the_most_heat": [{"branch": 1, "at": "q = (0, 1/7, 0)", "equivalent_wavevectors": 2, "frequency_cm-1": 22, "speed_km_per_s": 3.0, "lifetime_ps": 270, "percent_of_heat": 3.9}, {"branch": 1, "at": "q = (1/7, 0, 0)", "equivalent_wavevectors": 2, "frequency_cm-1": 20, "speed_km_per_s": 2.8, "lifetime_ps": 180, "percent_of_heat": 2.4}, {"branch": 3, "at": "q = (0, 1/7, 1/7)", "equivalent_wavevectors": 4, "frequency_cm-1": 90, "speed_km_per_s": 8.3, "lifetime_ps": 11, "percent_of_heat": 2.3}, {"branch": 2, "at": "q = (0, 1/7, 0)", "equivalent_wavevectors": 2, "frequency_cm-1": 30, "speed_km_per_s": 4.1, "lifetime_ps": 79, "percent_of_heat": 2.2}, {"branch": 3, "at": "q = (0, 0, 1/7)", "equivalent_wavevectors": 2, "frequency_cm-1": 75, "speed_km_per_s": 9.3, "lifetime_ps": 13, "percent_of_heat": 2.2}, {"branch": 1, "at": "q = (1/7, 0, 1/7)", "equivalent_wavevectors": 4, "frequency_cm-1": 39, "speed_km_per_s": 3.9, "lifetime_ps": 43, "percent_of_heat": 2.0}, {"branch": 3, "at": "q = (1/7, 1/7, 0)", "equivalent_wavevectors": 4, "frequency_cm-1": 71, "speed_km_per_s": 7.4, "lifetime_ps": 12, "percent_of_heat": 1.9}, {"branch": 2, "at": "q = (0, 0, 1/7)", "equivalent_wavevectors": 2, "frequency_cm-1": 33, "speed_km_per_s": 4.2, "lifetime_ps": 48, "percent_of_heat": 1.6}], "heat_capacity_weighted_anharmonic_linewidth_percent_of_frequency": 2.7, "cubic_forces_at_classical_thermal_displacements_percent_of_harmonic": 14, "four_phonon_percent_of_heat_carrying_phonons_scattering": 6, "tunnelling_percent_of_conductivity": 6}, "structure": {"cell": {"a": 6.547, "b": 6.652, "c": 5.97}, "sites": [["Mn", "2a", 0, 0, 0], ["Ti", "4l", 0, 0.5, 0.2388], ["Sb", "2d", 0, 0, 0.5], ["O", "4i", 0, 0.3161, 0], ["O", "4j", 0, 0.3038, 0.5], ["O", "8o", 0.1946, 0, 0.2475]], "relaxed_in": "r²SCAN+U (U = 1.7 eV on Mn and 1.4 eV on Ti)", "starting_structure": "a calculated one from the Alexandria database"}, "ground_state": {"method": "r²SCAN+U", "program": "dft", "energy_above_hull_meV_per_atom": 7, "magnetic_order": "antiferromagnetic"}, "notes_on_the_results": {"notes": ["The forces are those of the antiferromagnetic state that was calculated, at 0 K. Its spins or orbitals then have less symmetry than the crystal, so the fit averages the force constants over their domains, and misses the harmonic forces by 2.3%. Heat that the spins carry is left out, and so is their scattering of phonons. That scattering would lower the lattice's part, above all where the spins are disordered. In our test at 300 K, MnF₂, MnO and MnTe, and NiO and Fe₂O₃ with a U, came out at 0.7 to 1.4 times their measured conductivities, but Cr₂O₃ at 3.4 times.", "The conductivity would be 7% higher without four-phonon scattering, and 1% lower in the relaxation-time approximation.", "Our own correction for the longest sound waves, which phono3py's mesh samples poorly, gives 10% of the conductivity.", "The grains' walls are taken to scatter every phonon. The conductivity in grains includes 0.63 W/(m K) of tunnelling, which was calculated again with the walls' scattering added to the modes' widths. The values by axis within one grain include tunnelling.", "Tunnelling isn't calculated again for the mean values without four-phonon scattering and with one isotope of each element, but is held at 0.63 W/(m K).", "By the fitted force constants, the lowest optical mode at Γ is 111 cm⁻¹, moving the atoms mostly along b, with 99% of its kinetic energy on Ti; and the lowest mode of the waves that double the cell, at q = (0, 0, 1/2), is 88 cm⁻¹, moving the atoms mostly along a, with 62% of its kinetic energy on Sb, 26% on O (17% on O3) and 11% on Ti. A mode can be low because its atoms are heavy, so these shares needn't show which atom is held most loosely.", "A separate calculation of its harmonic spectrum, by frozen waves, found no imaginary mode at its own wavevectors."]}, "run_times": {"this_property": ["Drawing of randomly displaced supercells: 3 s on 4 vCPUs (Intel Xeon).", "r²SCAN+U single point, 62 runs (spin-polarised): from 20 s (72 atoms, 2×2×2 k-mesh) to 4.8 min (120 atoms, 2×2×2 k-mesh) on 16 vCPUs, summing to 84 min.", "PBEsol+U single point, 4 runs (24 atoms, spin-polarised): from 8 s (24 k-points, light settings) to 24 s (32 k-points) on 4 vCPUs (Intel Xeon), summing to 54 s.", "PBEsol+U single point (24 atoms, 144 k-points, spin-polarised): 21 s on 16 vCPUs (Intel Xeon).", "PBEsol+U search for the lowest filling of the orbitals, 2 runs (24 atoms, 12 k-points, spin-polarised, light settings): 6 to 7 s each on 4 vCPUs (Intel Xeon).", "PBEsol+U relaxation (24 atoms, 32 k-points, spin-polarised, 6 steps): 20 s on 16 vCPUs (Intel Xeon).", "PBEsol+U single point with band energies, 3 runs (24 atoms, 144 k-points, spin-polarised): from 20 s (bands at 10 k-points) to 26 s (bands at 42 k-points) on 16 vCPUs (Intel Xeon), summing to 67 s.", "PBEsol+U DFPT permittivity and Born charges with their ground state (24 atoms, 96 k-points, further k-points of its own for the field's response, spin-polarised): 3.7 min on 16 vCPUs (Intel Xeon).", "phono3py and FourPhonon, phonon Boltzmann transport with three-phonon scattering and randomly sampled four-phonon processes, after a fit of force constants to given forces (12 atoms, 686 three-phonon q-points): 2.8 min on 16 vCPUs (AMD EPYC).", "Together these used 25 vCPU-hours."]}}